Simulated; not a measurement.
{"formula": "PbZnInCl5", "space_group": "C2/c", "property": "electric field gradients and quadrupole couplings", "method": {"name": "r²SCAN+rVV10", "program": "dft", "known_error": "In our tests on 74 crystals, 83 quadrupole couplings of various elements lay typically 10% from the measured ones, and within 25% four times in five, though small ones can be far off."}, "notes": ["The gradients are for atoms at rest. Vzz is the tensor's principal value of largest size. A coupling is the size of eQVzz/h, for the isotope's tabulated quadrupole moment Q (Stone, IAEA, INDC(NDS)-0833, 2021). A site's number counts its element's sites in the structure's order.", "Spin–orbit coupling is left out, which can move the gradients at and beside Pb and In. In our tests it moved some heavy elements' by next to nothing, and Bi's in Bi₂Se₃ by over half.", "We haven't compared a gradient at Pb with measurement, so the known error doesn't cover it.", "The remaining notes are on the crystal's structure and ground state.", "Without spin–orbit coupling, the gap in r²SCAN+rVV10 of a halide of Tl or Pb is typically about 10% too narrow.", "With spin–orbit coupling a gap in r²SCAN+rVV10 is usually too narrow, so it needn't be nearer the real one than the gap without."], "values": {"sites": {"Pb": {"Vzz_1e21_V_per_m2": -16.1, "asymmetry": 0.23}, "Zn": {"Vzz_1e21_V_per_m2": -1.33, "asymmetry": 0.6, "isotope": "67Zn", "quadrupole_coupling_size_MHz": 3.91, "highest_NQR_line_MHz": 1.11}, "In": {"Vzz_1e21_V_per_m2": 6.33, "asymmetry": 0.64, "isotope": "115In", "quadrupole_coupling_size_MHz": 118, "highest_NQR_line_MHz": 19.0}, "Cl1": {"Vzz_1e21_V_per_m2": -6.9, "asymmetry": 0.15, "Vzz_axis": "at 88° to its shortest bond (to Pb)", "isotope": "35Cl", "quadrupole_coupling_size_MHz": 13.6, "highest_NQR_line_MHz": 6.84}, "Cl2": {"Vzz_1e21_V_per_m2": 10.1, "asymmetry": 0.46, "Vzz_axis": "towards a neighbouring Zn", "isotope": "35Cl", "quadrupole_coupling_size_MHz": 20.0, "highest_NQR_line_MHz": 10.4}, "Cl3": {"Vzz_1e21_V_per_m2": 10.4, "asymmetry": 0.34, "Vzz_axis": "towards a neighbouring Zn", "isotope": "35Cl", "quadrupole_coupling_size_MHz": 20.6, "highest_NQR_line_MHz": 10.5}}}, "structure": {"cell": {"a": 8.928, "b": 12.219, "c": 9.662, "beta": 114.28}, "sites": [["Pb", "4a", 0, 0, 0], ["Zn", "4e", 0, 0.3163, 0.25], ["In", "4e", 0, 0.6485, 0.25], ["Cl", "4e", 0, 0.8863, 0.25], ["Cl", "8f", 0.1312, 0.2112, 0.1404], ["Cl", "8f", 0.1715, 0.4205, 0.4466]], "relaxed_in": "r²SCAN+rVV10", "starting_structure": "a calculated one from the Alexandria database"}, "ground_state": {"method": "r²SCAN+rVV10", "program": "dft", "energy_above_hull_meV_per_atom": 56, "magnetic_order": "none"}, "notes_on_the_results": {"notes": ["By Löwdin's projections, Cl1's p orbital along the axis of Vzz holds 1.93 electrons, and the two across it 1.76 each on average; Cl2's p orbital along the axis of Vzz holds 1.78 electrons, and the two across it 1.89 each on average; Cl3's p orbital along the axis of Vzz holds 1.77 electrons, and the two across it 1.90 each on average. These counts move charge from anions to cations, so they compare only between sites with like neighbours, and to about 0.03 electron. In our tests an imbalance of under 0.2 electron followed the gradient poorly."]}, "run_times": {"this_property": ["r²SCAN+rVV10 single point with electric field gradients (16 atoms, 84 k-points): 12 s on 16 vCPUs (Intel Xeon).", "r²SCAN+rVV10 single point (16 atoms, 84 k-points): 12 s on 16 vCPUs (Intel Xeon).", "Together these used 6.4 vCPU-minutes."]}}